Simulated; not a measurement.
{"material": "amorphous SiO₂/largely crystalline HfO₂ with an oxide layer of 75% Ga and 25% Be", "family": "dipole layers between amorphous silica and largely crystalline hafnia", "design": {"dopant": "Be", "codopant": "Ga", "share": 75}, "added_cations_1e14_per_cm2": {"Be": 1.81, "Ga": 5.44}, "method": "Learned potentials made this structure. NEP89 quenched the two films, and PET-MAD relaxed them, and then, with every mass set to 25 u, melted the middle of the stack at 5000 K, held it at 3200 K for 4.5 ps, cooled it to 1400 K in 9 ps and then to 100 K, and relaxed it. r²SCAN at 500 eV (PAW, Γ point, dipole correction) then relaxed it for up to 12 steps, towards 0.12 eV/Å. Atoms tagged 0 stayed where the potentials put them, and those tagged 2 moved as one body. The undoped stacks' and crystalline oxides' values were calculated beforehand in the DFT code, with the same PAW files. A threshold shift is the vacuum step of a blank, which is the same stack with a layer of HfO₂, less this stack's.", "check_against_measurements": "This method missed its check: for six elements, differences between mean shifts were 0.32 V off, where 0.25 was allowed and predicting no change gives 0.44. That supports a large change's direction, and not its size. The other quantities are unchecked. No measured shift was compared for Be. No measured shift was compared for Ga.", "limits": "There is no silicon channel, gate metal or fixed charge, and the layer was put at the interface by hand. The potentials have no explicit long-range electrostatics. PET-MAD's energies favour large dipoles more than r²SCAN's do, so it probably exaggerates differences between layers. The slab's free faces can set its gap. The melt's height is fixed by an assumed volume for each oxide, which the added thickness mostly repeats.", "note": "This is one small glass. Its step scatters from glass to glass by 0.6 to 1.2 V, depending on the layer, so only the mean of many is a prediction. A state's shares are as the DFT code divides it among the atoms, and another division would give other shares.", "zero_of_the_shifts": "The blank only adds HfO₂ to HfO₂, which should shift nothing, yet its vacuum step lies 0.26 ± 0.05 V from that of the stack with no layer, for an unknown cause. So the zero of these shifts is unsure by about that much, and those from the blank were mostly more negative than the measured ones.", "threshold_shift_of_all_cells_V": {"mean": 0.163, "standard_error": 0.08, "cells": 128, "mean_from_the_stack_with_no_layer": 0.428}, "r2SCAN": {"vacuum_step_hafnia_less_silica_eV": -2.313, "slab_gap_eV": 3.908, "highest_filled_state_shares": {"O": 0.94, "Si": 0.02, "Hf": 0.01, "Be": 0.0, "Ga": 0.02}, "lowest_empty_state_shares": {"O": 0.39, "Si": 0.0, "Hf": 0.61, "Be": 0.0, "Ga": 0.0}, "threshold_shift_V": 0.851, "largest_force_left_eV_per_angstrom": 0.056, "dopants": {"Be": {"effective_coordination_number": 3.44, "oxygen_bond_angstrom": 1.611, "share_of_its_oxygens_on_Si": 0.0, "share_of_its_oxygens_on_Hf": 0.86}, "Ga": {"effective_coordination_number": 4.03, "oxygen_bond_angstrom": 1.85, "share_of_its_oxygens_on_Si": 0.48, "share_of_its_oxygens_on_Hf": 0.57}}, "Si_O_Si_bridges": 42, "oxygens_on_one_Si": 12, "O_O_bonds": 0}, "structure_from_the_learned_potentials": {"cell_angstrom": [10.5, 10.5, 28.0], "elements": "O Si O O O O O O O O O O O Si Si Si O O Si Si O O O O Si Si O Si Si O Si O Si O O O O Si O Si Si O O O Si O O O O O Si O O O O O O O Si O Si O Si O O Si Si Si Si O O O Hf O O Hf Hf O O O O O O O O O O O O Hf O O O Hf O Hf O O O O O O Hf O Hf O O Hf Hf Hf O O Hf O O O Hf Hf O O O O Hf O Hf Hf O Hf O Hf O Hf O O Hf Hf O O O Hf O O O Hf Be O Be O Ga O O O Ga O O Ga O O O Ga Ga Ga O", "tags": "0110011100010000110011011111000110010011100000101001011000011110001100111112112222211121222111121121222111221121222211221121212211222112221112121111111111111111111", "positions_angstrom": [[9.02, 7.674, 5.973], [8.752, 9.686, 11.778], [3.435, 6.859, 10.522], [6.569, 7.898, 8.583], [5.704, 0.952, 7.624], [8.633, 8.912, 16.933], [8.989, 3.308, 12.352], [2.732, 1.914, 9.209], [7.184, 9.766, 6.035], [5.627, 4.313, 5.407], [6.888, 3.154, 7.291], [0.976, 2.578, 10.925], [9.786, 10.264, 5.932], [10.114, 6.482, 6.311], [3.222, 9.884, 6.253], [6.782, 3.162, 5.663], [9.58, 0.415, 11.122], [4.736, 9.309, 17.177], [4.653, 4.762, 6.672], [9.652, 3.538, 5.947], [5.834, 6.148, 10.374], [0.914, 6.624, 10.535], [3.261, 10.345, 7.805], [5.773, 2.666, 9.696], [7.784, 2.566, 13.234], [2.228, 6.255, 9.693], [1.866, 10.207, 10.273], [0.717, 6.262, 12.119], [9.175, 4.836, 8.569], [6.327, 1.685, 5.173], [5.993, 0.391, 6.101], [6.713, 10.151, 9.721], [7.32, 8.59, 15.756], [0.166, 2.249, 5.806], [3.303, 5.57, 6.248], [0.788, 4.621, 12.203], [5.41, 5.811, 7.638], [2.508, 6.942, 6.665], [4.717, 6.519, 12.836], [5.26, 2.321, 11.206], [7.673, 8.929, 9.24], [2.224, 7.022, 8.257], [3.272, 8.268, 6.172], [9.987, 6.098, 7.903], [8.67, 9.215, 6.463], [1.891, 0.118, 5.632], [8.524, 8.541, 10.589], [4.352, 3.371, 7.509], [5.178, 8.602, 11.278], [10.084, 5.055, 5.501], [0.534, 0.724, 6.335], [9.722, 4.296, 9.997], [1.067, 7.062, 5.953], [1.228, 0.962, 13.214], [6.425, 2.683, 12.294], [8.748, 9.251, 8.085], [8.274, 3.358, 5.091], [9.363, 3.619, 7.531], [5.638, 2.512, 8.098], [3.759, 3.034, 11.341], [5.985, 9.977, 11.17], [5.351, 1.367, 16.817], [10.234, 3.708, 11.402], [4.597, 10.316, 5.533], [0.81, 0.624, 7.965], [6.348, 6.304, 8.838], [2.503, 3.103, 10.263], [4.818, 7.017, 11.318], [2.168, 0.381, 8.854], [7.698, 5.417, 8.833], [7.21, 10.014, 12.23], [2.348, 4.587, 9.627], [0.202, 7.896, 16.962], [3.244, 8.248, 15.161], [0.626, 2.148, 15.329], [1.926, 0.821, 22.476], [2.026, 10.234, 18.795], [0.152, 9.016, 19.044], [3.675, 7.22, 22.908], [3.675, 10.027, 22.848], [7.174, 10.028, 22.856], [7.177, 1.97, 22.906], [3.676, 4.777, 22.854], [7.112, 3.559, 19.265], [8.838, 3.454, 17.244], [3.791, 5.865, 15.635], [8.916, 4.824, 20.9], [3.623, 8.906, 19.305], [8.925, 7.545, 21.092], [8.925, 0.823, 22.478], [5.424, 10.072, 20.895], [10.457, 1.112, 18.852], [7.047, 6.016, 18.96], [5.424, 10.307, 18.763], [7.236, 0.867, 18.412], [1.926, 6.072, 22.48], [9.128, 1.0, 16.497], [6.643, 10.031, 15.391], [8.915, 10.072, 20.894], [3.832, 0.981, 18.997], [7.174, 4.779, 22.862], [5.425, 4.823, 20.899], [5.427, 0.822, 22.48], [5.108, 3.981, 17.009], [5.48, 4.814, 18.804], [7.222, 8.923, 19.244], [3.676, 1.968, 22.906], [0.177, 3.408, 21.38], [0.267, 2.443, 17.347], [2.094, 5.044, 18.778], [1.923, 4.819, 20.898], [7.806, 7.839, 14.468], [3.678, 8.657, 21.377], [1.927, 2.293, 21.088], [5.426, 7.544, 21.095], [1.923, 10.068, 20.893], [3.592, 7.547, 17.102], [8.771, 4.771, 18.797], [0.174, 10.027, 22.846], [0.177, 7.22, 22.906], [0.584, 9.515, 15.462], [1.95, 3.732, 17.325], [0.176, 8.656, 21.376], [10.369, 6.921, 15.382], [7.176, 3.413, 21.383], [8.945, 10.313, 18.639], [7.177, 7.221, 22.908], [3.677, 3.408, 21.38], [0.186, 3.98, 19.148], [7.425, 2.094, 16.561], [0.178, 1.968, 22.905], [8.924, 6.074, 22.483], [5.428, 2.295, 21.094], [3.96, 6.126, 18.572], [10.129, 0.495, 14.52], [5.427, 6.073, 22.484], [8.926, 2.296, 21.092], [0.175, 4.778, 22.851], [6.477, 7.554, 16.696], [3.653, 2.414, 17.485], [3.694, 3.632, 19.241], [1.926, 7.542, 21.091], [3.532, 3.003, 15.308], [7.175, 8.662, 21.38], [4.175, 4.39, 15.749], [3.181, 0.243, 15.058], [2.22, 9.446, 15.503], [7.33, 2.998, 14.766], [2.321, 1.842, 14.577], [9.67, 9.315, 13.109], [1.984, 1.221, 17.377], [9.349, 6.577, 18.061], [3.371, 6.783, 14.03], [1.668, 6.624, 17.665], [4.981, 0.729, 11.388], [7.664, 7.492, 18.115], [2.102, 9.006, 17.184], [9.699, 6.613, 12.462], [8.517, 1.184, 13.628], [0.838, 0.665, 11.42], [4.872, 10.404, 15.679], [9.504, 7.57, 13.938], [1.816, 6.856, 13.108]]}, "structure_after_r2SCAN": {"cell_angstrom": [10.5, 10.5, 28.0], "elements": "O Si O O O O O O O O O O O Si Si Si O O Si Si O O O O Si Si O Si Si O Si O Si O O O O Si O Si Si O O O Si O O O O O Si O O O O O O O Si O Si O Si O O Si Si Si Si O O O Hf O O Hf Hf O O O O O O O O O O O O Hf O O O Hf O Hf O O O O O O Hf O Hf O O Hf Hf Hf O O Hf O O O Hf Hf O O O O Hf O Hf Hf O Hf O Hf O Hf O O Hf Hf O O O Hf O O O Hf Be O Be O Ga O O O Ga O O Ga O O O Ga Ga Ga O", "tags": "0110011100010000110011011111000110010011100000101001011000011110001100111112112222211121222111121121222111221121222211221121212211222112221112121111111111111111111", "positions_angstrom": [[9.02, 7.674, 5.973], [8.637, 9.786, 11.687], [3.356, 6.82, 10.54], [6.569, 7.898, 8.583], [5.704, 0.952, 7.624], [8.374, 9.069, 16.732], [8.913, 3.338, 12.311], [2.708, 1.915, 9.212], [7.184, 9.766, 6.035], [5.627, 4.313, 5.407], [6.888, 3.154, 7.291], [0.924, 2.618, 10.906], [9.786, 10.264, 5.932], [10.114, 6.482, 6.311], [3.222, 9.884, 6.253], [6.782, 3.162, 5.663], [9.447, 0.522, 11.02], [4.517, 9.452, 17.017], [4.653, 4.762, 6.672], [9.652, 3.538, 5.947], [5.791, 6.176, 10.366], [0.824, 6.624, 10.472], [3.261, 10.345, 7.805], [5.741, 2.7, 9.684], [7.651, 2.662, 13.156], [2.163, 6.248, 9.674], [1.817, 10.213, 10.269], [0.577, 6.311, 12.055], [9.175, 4.836, 8.569], [6.327, 1.685, 5.173], [5.993, 0.391, 6.101], [6.659, 10.176, 9.646], [7.086, 8.759, 15.541], [0.166, 2.249, 5.806], [3.303, 5.57, 6.248], [0.706, 4.674, 12.215], [5.41, 5.811, 7.638], [2.508, 6.942, 6.665], [4.624, 6.628, 12.821], [5.159, 2.358, 11.155], [7.64, 8.954, 9.206], [2.224, 7.022, 8.257], [3.272, 8.268, 6.172], [9.987, 6.098, 7.903], [8.67, 9.215, 6.463], [1.891, 0.118, 5.632], [8.462, 8.588, 10.567], [4.352, 3.371, 7.509], [5.079, 8.642, 11.181], [10.084, 5.055, 5.501], [0.534, 0.724, 6.335], [9.709, 4.313, 9.992], [1.067, 7.062, 5.953], [1.028, 1.051, 13.112], [6.298, 2.755, 12.238], [8.748, 9.251, 8.085], [8.274, 3.358, 5.091], [9.363, 3.619, 7.531], [5.638, 2.512, 8.098], [3.679, 3.086, 11.318], [5.887, 10.015, 11.071], [5.099, 1.511, 16.662], [10.186, 3.734, 11.399], [4.597, 10.316, 5.533], [0.81, 0.624, 7.965], [6.348, 6.304, 8.838], [2.434, 3.123, 10.23], [4.755, 7.051, 11.28], [2.168, 0.381, 8.854], [7.698, 5.417, 8.833], [7.095, 10.078, 12.141], [2.27, 4.589, 9.574], [-0.052, 8.041, 16.798], [3.042, 8.428, 15.013], [0.375, 2.3, 15.167], [1.636, 0.998, 22.276], [1.754, 10.413, 18.607], [-0.127, 9.184, 18.849], [3.385, 7.396, 22.707], [3.385, 10.204, 22.648], [6.884, 10.205, 22.656], [6.887, 2.147, 22.706], [3.386, 4.954, 22.653], [6.835, 3.729, 19.071], [8.575, 3.608, 17.077], [3.54, 6.019, 15.518], [8.626, 5.001, 20.7], [3.35, 9.074, 19.12], [8.635, 7.722, 20.892], [8.635, 1.0, 22.278], [5.134, 10.249, 20.694], [10.206, 1.29, 18.706], [6.76, 6.181, 18.721], [5.172, 10.486, 18.578], [6.983, 1.035, 18.272], [1.636, 6.248, 22.28], [8.901, 1.136, 16.395], [6.401, 10.21, 15.224], [8.625, 10.249, 20.694], [3.561, 1.143, 18.804], [6.884, 4.956, 22.661], [5.135, 5.0, 20.699], [5.137, 0.999, 22.28], [4.847, 4.122, 16.824], [5.203, 4.973, 18.606], [6.935, 9.079, 19.043], [3.386, 2.144, 22.706], [-0.114, 3.585, 21.18], [0.001, 2.618, 17.18], [1.823, 5.201, 18.58], [1.633, 4.996, 20.698], [7.603, 8.05, 14.242], [3.388, 8.834, 21.177], [1.636, 2.47, 20.888], [5.136, 7.721, 20.894], [1.633, 10.245, 20.693], [3.343, 7.71, 16.956], [8.494, 4.945, 18.6], [-0.116, 10.204, 22.646], [-0.113, 7.396, 22.706], [0.355, 9.625, 15.341], [1.684, 3.906, 17.128], [-0.114, 8.833, 21.176], [10.098, 7.014, 15.257], [6.886, 3.59, 21.183], [8.702, 10.494, 18.438], [6.887, 7.398, 22.708], [3.386, 3.585, 21.18], [-0.09, 4.151, 18.954], [7.183, 2.232, 16.418], [-0.112, 2.145, 22.705], [8.634, 6.251, 22.283], [5.138, 2.472, 20.894], [3.694, 6.284, 18.405], [9.93, 0.602, 14.404], [5.137, 6.25, 22.284], [8.636, 2.473, 20.892], [-0.115, 4.955, 22.651], [6.236, 7.703, 16.449], [3.384, 2.567, 17.293], [3.417, 3.788, 19.046], [1.636, 7.719, 20.89], [3.279, 3.164, 15.125], [6.885, 8.839, 21.18], [3.925, 4.545, 15.574], [2.932, 0.417, 14.958], [2.001, 9.603, 15.372], [7.175, 3.15, 14.654], [2.073, 2.004, 14.411], [9.57, 9.411, 12.995], [1.706, 1.392, 17.205], [9.072, 6.756, 17.902], [3.199, 6.937, 13.907], [1.41, 6.796, 17.507], [4.879, 0.765, 11.298], [7.385, 7.67, 17.897], [1.872, 9.177, 17.023], [9.543, 6.631, 12.358], [8.289, 1.243, 13.564], [0.714, 0.69, 11.317], [4.626, 10.542, 15.519], [9.296, 7.659, 13.779], [1.63, 7.007, 13.026]]}, "run_times": ["melt and quench of 2 cells with the learned potential PET-MAD, 64 runs (163 atoms): 2,956 to 6,486 s each on 4 vCPUs (AMD EPYC).", "r²SCAN relaxation, 128 runs (163 atoms): 114 to 1,093 s each on 16 vCPUs (AMD EPYC, Intel Xeon).", "HSE06 single point, 4 runs (163 atoms): 380 to 1,127 s each on 16 vCPUs (AMD EPYC, Intel Xeon)."]}